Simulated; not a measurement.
{"formula": "Cs2Ag2ThS4", "space_group": "C2/m", "property": "relaxed structure and formation energy", "method": {"name": "r²SCAN+rVV10", "program": "our DFT code"}, "notes": ["A learned potential took the relaxation's first steps, and DFT finished it. No distortion of lower symmetry was looked for, except any that an order of spins or orbitals brings, so the crystal may be unstable against one.", "The values with spin–orbit coupling rest on a further run, with no atom moved. All the others leave it out. In our tests on ThN and ThTe, the coupling raised the formation energy by 0.01 eV per atom in our DFT code, but by 0.06 and 0.03 in VASP.", "The hull is built from a list of measured and predicted phases of these elements, in the same method. Most of those were relaxed by a learned potential and then loosely by DFT, which in a few left the potential's cell as it was.", "In our tests the cohesive energies of 22 transition metals missed by 0.4 eV per atom on average, and a compound carries its elements' errors in proportion.", "In our tests the cohesive energies of Th to Cm missed by up to 1 eV per atom.", "A label such as S1 counts that element's sites, in the structure's order.", "The formation energy is relative to bcc Cs, fcc Ag, fcc Th and orthorhombic S₈.", "Our list of phases has no other structure of this formula, so none was compared.", "Thorium has no stable isotope, so this crystal is radioactive.", "r²SCAN+rVV10 puts Cu's and Ag's filled d levels too high, so such a compound's gap is typically 0.6 to 1.1 eV too narrow, and can close."], "structure": {"cell": {"a": 15.277, "b": 4.215, "c": 8.156, "beta": 108.83}, "sites": [["Cs", "4i", 0.1378, 0, 0.5664], ["Ag", "4i", 0.3189, 0, 0.017], ["Th", "2a", 0, 0, 0], ["S", "4i", 0.1904, 0, 0.175], ["S", "4i", 0.4858, 0, 0.2227]], "relaxed_in": "r²SCAN+rVV10", "before_relaxation": {"source": "a calculated one from the Alexandria database", "space_group": "C2/m", "cell": {"a": 15.454, "b": 4.272, "c": 8.269, "beta": 108.81}, "sites": [["Cs", "4i", 0.1384, 0, 0.5691], ["Ag", "4i", 0.3204, 0, 0.0145], ["Th", "2a", 0, 0, 0], ["S", "4i", 0.1894, 0, 0.1726], ["S", "4i", 0.4866, 0, 0.2186]]}}, "values": {"formation_energy_eV_per_atom": -1.403, "energy_above_hull_meV_per_atom": 0, "cohesive_energy_eV_per_atom": 4.35, "band_gap_eV": 1.83, "gap_is_direct": true, "least_direct_gap_eV": 1.83, "density_g_per_cm3": 5.62, "volume_Å3_per_atom": 27.62, "magnetic_order": "none", "formation_energy_with_spin_orbit_eV_per_atom": -1.401, "band_gap_with_spin_orbit_eV": 1.81, "least_direct_gap_with_spin_orbit_eV": 1.81, "dimensions_of_bonding": 3, "is_polar": false, "nearest_neighbours_Å": {"Ag–S": 2.56, "Th–S": 2.8, "Cs–S": 3.49}, "neighbours": {"Cs": "7 S at 3.49 to 3.67 Å", "Ag": "4 S (1 at 2.56, 2 at 2.60 and 1 at 2.67 Å), 2 Ag at 2.93 Å and 2 Th at 3.52 Å [AgS₄ tetrahedron, angles 104 to 115°]", "Th": "6 S (2 at 2.80 and 4 at 2.84 Å) and 4 Ag at 3.52 Å [ThS₆ octahedron, angles 84 to 96°]", "S1": "3 Ag (2 at 2.60 and 1 at 2.67 Å), 1 Th at 2.80 Å and 3 Cs (2 at 3.49 and 1 at 3.53 Å)", "S2": "1 Ag at 2.56 Å, 2 Th at 2.84 Å and 4 Cs (2 at 3.61 and 2 at 3.67 Å)"}, "shortest_distances_of_other_pairs_Å": {"Cs–Ag": 3.82, "Cs–Cs": 3.99}, "lowest_mixture_of_other_formulas": [{"formula": "CsAgThS3", "space_group": "Cmcm", "share_of_atoms": 0.667, "formation_energy_eV_per_atom": -1.664, "structure_is_by_analogy": true}, {"formula": "CsAgS", "space_group": "Cmcm", "share_of_atoms": 0.333, "formation_energy_eV_per_atom": -0.811, "structure_is_by_analogy": true}], "energy_above_that_mixture_meV_per_atom": -24}, "notes_on_the_results": {"notes": ["Through its 4 S, Ag shares edges with 2 Ag and 2 Th, and corners with 2 Ag (Ag–S–Ag 108°) and 1 Th. Through its 6 S, Th shares edges with 4 Ag and 2 Th, and corners with 2 Ag. That count leaves out Cs.", "The relaxed crystal is itself among the listed phases, one from Alexandria.", "No moments survive from a start with parallel spins.", "The band gap is direct, at Γ. The valence bands are as high at the zone-boundary point k = (0, 0, 0.5), to within 0.01 eV. Here k is in the reciprocal axes of the conventional cell."], "on_the_method": {"known_error": "On compounds with a large volume per atom in our tests, it missed measured formation enthalpies by 0.06 eV per atom and volumes by 1.7% on average. Its competing phases and elements may have used any of our builds. Put on one zero, their energies agreed within 0.13 meV per atom in nine of ten, but about one magnetic run in fifty ended in another state."}}, "run_times": {"relaxation_and_ground_state": ["The learned potential PET-MAD, first guess at the structure, which DFT may not use (9 atoms): 14 s on 4 vCPUs (AMD EPYC).", "Our DFT code, r²SCAN+rVV10 single point, 3 runs (9 atoms): from 7 s (24 k-points) to 12 s (36 k-points, spin-polarised) on 4 vCPUs, summing to 30 s.", "Our DFT code, r²SCAN+rVV10 relaxation (9 atoms, 36 k-points, 5 steps): 16 s on 4 vCPUs (Intel Xeon).", "Our DFT code, r²SCAN+rVV10 single point with band energies (9 atoms, 36 k-points, bands at 85 k-points): 4 s on 16 vCPUs (AMD EPYC).", "Our DFT code, r²SCAN+rVV10 single point with band energies (9 atoms, 36 k-points, bands at 10 k-points): 9 s on 4 vCPUs (Intel Xeon).", "Our DFT code, r²SCAN+rVV10+SOC single point with band energies (9 atoms, 24 k-points, bands at 9 k-points): 6 s on 16 vCPUs (Intel Xeon).", "Together these used 7.3 vCPU-minutes."]}}